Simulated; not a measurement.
{"material": "amorphous SiO₂/largely crystalline HfO₂ with an oxide layer of 75% Sn and 25% Nb", "family": "dipole layers between amorphous silica and largely crystalline hafnia", "design": {"dopant": "Sn", "codopant": "Nb", "share": 25}, "added_cations_1e14_per_cm2": {"Nb": 1.81, "Sn": 5.44}, "method": "Learned potentials made this structure. NEP89 quenched the two films, and PET-MAD relaxed them, and then, with every mass set to 25 u, melted the middle of the stack at 5000 K, held it at 3200 K for 4.5 ps, cooled it to 1400 K in 9 ps and then to 100 K, and relaxed it. r²SCAN at 500 eV (PAW, Γ point, dipole correction) then relaxed it for up to 12 steps, towards 0.12 eV/Å. Atoms tagged 0 stayed where the potentials put them, and those tagged 2 moved as one body. The undoped stacks' and crystalline oxides' values were calculated beforehand in the DFT code, with the same PAW files. A threshold shift is the vacuum step of a blank, which is the same stack with a layer of HfO₂, less this stack's.", "check_against_measurements": "This method missed its check: for six elements, differences between mean shifts were 0.32 V off, where 0.25 was allowed and predicting no change gives 0.44. That supports a large change's direction, and not its size. The other quantities are unchecked. No measured shift was compared for Nb. No measured shift was compared for Sn.", "limits": "There is no silicon channel, gate metal or fixed charge, and the layer was put at the interface by hand. The potentials have no explicit long-range electrostatics. PET-MAD's energies favour large dipoles more than r²SCAN's do, so it probably exaggerates differences between layers. The slab's free faces can set its gap. The melt's height is fixed by an assumed volume for each oxide, which the added thickness mostly repeats.", "note": "This is one small glass. Its step scatters from glass to glass by 0.6 to 1.2 V, depending on the layer, so only the mean of many is a prediction. A state's shares are as the DFT code divides it among the atoms, and another division would give other shares.", "zero_of_the_shifts": "The blank only adds HfO₂ to HfO₂, which should shift nothing, yet its vacuum step lies 0.26 ± 0.05 V from that of the stack with no layer, for an unknown cause. So the zero of these shifts is unsure by about that much, and those from the blank were mostly more negative than the measured ones. This layer's mean shift is negative from the blank and positive from the stack with no layer, so the calculation doesn't show which way it moves a threshold.", "threshold_shift_of_all_cells_V": {"mean": -0.129, "standard_error": 0.076, "cells": 112, "mean_from_the_stack_with_no_layer": 0.129}, "r2SCAN": {"vacuum_step_hafnia_less_silica_eV": -1.932, "slab_gap_eV": 2.84, "highest_filled_state_shares": {"O": 0.95, "Si": 0.02, "Hf": 0.03, "Nb": 0.0, "Sn": 0.0}, "lowest_empty_state_shares": {"O": 0.58, "Si": 0.02, "Hf": 0.06, "Nb": 0.03, "Sn": 0.33}, "threshold_shift_V": 1.158, "largest_force_left_eV_per_angstrom": 0.073, "dopants": {"Nb": {"effective_coordination_number": 5.07, "oxygen_bond_angstrom": 1.971, "share_of_its_oxygens_on_Si": 0.0, "share_of_its_oxygens_on_Hf": 0.75}, "Sn": {"effective_coordination_number": 4.71, "oxygen_bond_angstrom": 2.015, "share_of_its_oxygens_on_Si": 0.13, "share_of_its_oxygens_on_Hf": 0.61}}, "Si_O_Si_bridges": 45, "oxygens_on_one_Si": 6, "O_O_bonds": 0}, "structure_from_the_learned_potentials": {"cell_angstrom": [10.5, 10.5, 30.0], "elements": "O O O O O O Si O O O O Si O Si O O O O O O Si Si O O O Si O O Si Si O O Si O O O Si Si O O O Si O Si O Si O O O O O Si Si Si O O Si Si O Si O Si O Si O O O Si O O O Si O O O Hf O O O Hf Hf Hf O O O Hf Hf O O O O O O O O O O O Hf O O Hf O Hf O Hf O O Hf Hf O O Hf O O Hf Hf Hf O O O O O Hf Hf Hf O O O O O O Hf O O O Hf Hf O O Hf Hf O O O Nb O O O Sn O O O Sn Nb O Sn O O O O O O Sn O Sn O Sn O", "tags": "1000110101101101010001000110101111010011010010111001100011011011001000101211222212112122121222211111122121122121211221122221211112122112111222121111111111111111111111111", "positions_angstrom": [[0.11, 5.35, 12.722], [0.661, 9.747, 8.408], [6.392, 0.08, 6.144], [7.056, 6.276, 8.033], [9.052, 1.172, 11.967], [6.693, 4.569, 10.117], [3.548, 4.322, 8.655], [0.705, 0.147, 12.954], [1.014, 5.761, 5.785], [2.229, 8.837, 10.538], [5.672, 8.324, 16.174], [2.032, 4.522, 6.084], [3.731, 6.99, 11.796], [6.426, 9.408, 10.159], [0.21, 8.219, 6.29], [8.552, 2.129, 9.684], [8.786, 9.761, 7.133], [3.639, 5.43, 9.79], [6.623, 9.384, 8.558], [3.448, 2.837, 9.302], [7.683, 5.137, 8.964], [3.621, 8.556, 11.36], [4.848, 4.446, 7.686], [6.923, 8.059, 6.208], [3.56, 4.6, 5.432], [10.347, 6.017, 9.747], [8.29, 7.852, 18.297], [0.083, 6.417, 8.197], [1.635, 10.075, 9.671], [8.781, 2.547, 8.158], [7.412, 8.409, 10.982], [2.7, 8.243, 15.695], [0.113, 6.979, 12.465], [3.577, 9.429, 12.718], [0.452, 0.403, 6.03], [0.62, 2.75, 12.129], [10.4, 6.648, 6.587], [6.131, 1.59, 6.711], [0.547, 4.603, 10.201], [6.607, 7.431, 13.357], [1.228, 3.154, 5.635], [0.908, 4.29, 11.777], [7.602, 1.926, 7.27], [0.953, 1.858, 6.596], [0.326, 7.117, 10.834], [5.069, 4.354, 6.079], [8.761, 5.872, 9.93], [4.914, 8.973, 10.488], [6.948, 2.693, 11.81], [2.431, 1.623, 7.206], [10.278, 2.245, 7.65], [0.184, 1.203, 11.893], [7.811, 1.584, 11.016], [3.51, 1.493, 8.398], [5.62, 2.829, 5.759], [5.017, 1.381, 7.864], [7.749, 8.264, 12.566], [6.508, 4.244, 11.728], [8.871, 6.285, 6.1], [3.704, 5.426, 11.41], [0.78, 0.694, 10.468], [7.275, 6.494, 6.442], [7.234, 4.954, 13.019], [6.813, 6.045, 14.177], [2.263, 4.556, 7.696], [8.531, 4.134, 8.026], [6.782, 0.41, 10.647], [10.399, 9.663, 6.963], [6.222, 5.468, 5.687], [3.064, 0.186, 9.207], [2.407, 0.674, 15.012], [7.186, 9.444, 7.022], [9.247, 10.336, 19.225], [4.066, 10.225, 24.555], [4.022, 6.763, 20.802], [3.684, 0.165, 19.13], [9.302, 2.578, 22.554], [7.562, 7.784, 24.51], [7.568, 10.227, 24.558], [5.813, 3.826, 24.138], [5.54, 1.974, 16.421], [7.564, 1.167, 23.033], [7.549, 10.351, 16.757], [6.275, 2.388, 18.395], [4.063, 2.532, 24.505], [1.299, 5.029, 17.889], [4.068, 6.412, 23.032], [9.315, 0.048, 22.744], [5.256, 4.265, 20.38], [4.062, 4.975, 24.563], [0.494, 9.112, 20.755], [2.308, 2.572, 22.552], [0.568, 4.972, 24.568], [9.31, 7.826, 22.552], [5.817, 0.049, 22.74], [1.285, 3.445, 16.847], [3.96, 2.992, 16.146], [0.675, 6.44, 16.429], [2.115, 2.849, 20.386], [1.106, 10.39, 17.234], [3.678, 9.4, 20.792], [5.817, 9.077, 24.13], [5.811, 2.575, 22.55], [5.98, 2.497, 20.41], [7.563, 4.976, 24.567], [9.315, 1.766, 20.083], [6.054, 1.175, 14.7], [0.558, 2.53, 24.508], [9.312, 3.826, 24.142], [5.461, 8.495, 20.637], [5.816, 5.296, 22.748], [4.108, 1.621, 20.707], [7.565, 6.415, 23.038], [1.042, 7.217, 18.682], [9.352, 5.175, 18.051], [2.318, 9.074, 24.13], [0.569, 6.409, 23.035], [2.431, 1.775, 16.594], [7.31, 3.166, 16.189], [2.324, 7.821, 22.546], [7.557, 2.533, 24.51], [4.072, 7.782, 24.503], [9.316, 5.299, 22.755], [2.001, 8.012, 20.417], [4.064, 1.163, 23.03], [9.09, 8.432, 20.382], [0.444, 6.424, 20.945], [5.645, 10.044, 19.151], [0.634, 1.498, 20.924], [0.573, 7.78, 24.502], [2.721, 8.938, 18.564], [2.316, 5.294, 22.745], [9.316, 9.078, 24.135], [8.054, 6.51, 20.782], [5.335, 5.725, 14.839], [0.566, 10.221, 24.561], [4.604, 5.606, 19.151], [2.038, 9.591, 13.888], [9.175, 2.154, 18.089], [2.313, 0.046, 22.742], [0.564, 1.162, 23.035], [2.314, 3.825, 24.138], [9.563, 0.914, 15.357], [5.817, 7.824, 22.546], [6.381, 5.048, 18.037], [7.702, 3.783, 17.841], [9.118, 7.478, 12.807], [0.342, 3.825, 19.8], [4.959, 4.592, 11.963], [7.811, 0.419, 14.701], [7.801, 9.711, 13.235], [7.943, 6.169, 15.372], [8.095, 3.607, 19.991], [4.307, 6.965, 15.946], [1.416, 8.401, 17.157], [5.571, 7.457, 18.914], [6.602, 8.883, 17.793], [10.033, 8.702, 16.541], [1.149, 7.822, 13.335], [7.554, 1.307, 20.956], [3.378, 5.995, 17.394], [2.752, 4.54, 19.336], [7.378, 9.083, 20.876], [9.2, 6.823, 16.736], [2.364, 1.71, 18.794], [9.413, 5.147, 20.353], [2.464, 4.621, 12.022], [9.569, 0.266, 17.258], [4.19, 0.652, 17.236]]}, "structure_after_r2SCAN": {"cell_angstrom": [10.5, 10.5, 30.0], "elements": "O O O O O O Si O O O O Si O Si O O O O O O Si Si O O O Si O O Si Si O O Si O O O Si Si O O O Si O Si O Si O O O O O Si Si Si O O Si Si O Si O Si O Si O O O Si O O O Si O O O Hf O O O Hf Hf Hf O O O Hf Hf O O O O O O O O O O O Hf O O Hf O Hf O Hf O O Hf Hf O O Hf O O Hf Hf Hf O O O O O Hf Hf Hf O O O O O O Hf O O O Hf Hf O O Hf Hf O O O Nb O O O Sn O O O Sn Nb O Sn O O O O O O Sn O Sn O Sn O", "tags": "1000110101101101010001000110101111010011010010111001100011011011001000101211222212112122121222211111122121122121211221122221211112122112111222121111111111111111111111111", "positions_angstrom": [[0.05, 5.3, 12.707], [0.661, 9.747, 8.408], [6.392, 0.08, 6.144], [7.056, 6.276, 8.033], [9.008, 1.115, 11.941], [6.676, 4.546, 10.088], [3.548, 4.322, 8.655], [0.66, 0.112, 12.91], [1.014, 5.761, 5.785], [2.194, 8.82, 10.519], [5.483, 8.155, 16.11], [2.032, 4.522, 6.084], [3.677, 6.96, 11.808], [6.384, 9.366, 10.143], [0.21, 8.219, 6.29], [8.536, 2.1, 9.676], [8.786, 9.761, 7.133], [3.597, 5.436, 9.787], [6.623, 9.384, 8.558], [3.448, 2.837, 9.302], [7.683, 5.137, 8.964], [3.583, 8.519, 11.337], [4.848, 4.446, 7.686], [6.923, 8.059, 6.208], [3.56, 4.6, 5.432], [10.336, 6.004, 9.737], [8.18, 7.63, 18.224], [0.083, 6.417, 8.197], [1.632, 10.078, 9.66], [8.781, 2.547, 8.158], [7.343, 8.328, 10.944], [2.574, 8.084, 15.615], [0.028, 6.923, 12.453], [3.524, 9.386, 12.699], [0.452, 0.403, 6.03], [0.555, 2.725, 12.12], [10.4, 6.648, 6.587], [6.131, 1.59, 6.711], [0.528, 4.586, 10.187], [6.51, 7.349, 13.324], [1.228, 3.154, 5.635], [0.866, 4.258, 11.762], [7.602, 1.926, 7.27], [0.953, 1.858, 6.596], [0.299, 7.095, 10.84], [5.069, 4.354, 6.079], [8.751, 5.863, 9.938], [4.868, 8.928, 10.455], [6.897, 2.641, 11.769], [2.431, 1.623, 7.206], [10.278, 2.245, 7.65], [0.14, 1.179, 11.86], [7.772, 1.537, 10.986], [3.51, 1.493, 8.398], [5.62, 2.829, 5.759], [5.017, 1.381, 7.864], [7.658, 8.173, 12.526], [6.457, 4.188, 11.678], [8.871, 6.285, 6.1], [3.655, 5.399, 11.404], [0.771, 0.701, 10.445], [7.275, 6.494, 6.442], [7.185, 4.884, 12.971], [6.708, 5.948, 14.116], [2.263, 4.556, 7.696], [8.531, 4.134, 8.026], [6.74, 0.359, 10.65], [10.399, 9.663, 6.963], [6.222, 5.468, 5.687], [3.064, 0.186, 9.207], [2.321, 0.559, 14.984], [7.186, 9.444, 7.022], [9.163, 10.1, 19.154], [3.97, 9.942, 24.45], [3.932, 6.493, 20.699], [3.557, -0.098, 19.027], [9.207, 2.296, 22.448], [7.467, 7.502, 24.404], [7.473, 9.945, 24.452], [5.718, 3.543, 24.032], [5.422, 1.773, 16.37], [7.469, 0.885, 22.927], [7.438, 10.111, 16.668], [6.204, 2.126, 18.31], [3.968, 2.25, 24.399], [1.178, 4.825, 17.816], [3.973, 6.13, 22.926], [9.22, -0.234, 22.638], [5.12, 3.985, 20.264], [3.967, 4.693, 24.458], [0.407, 8.856, 20.704], [2.213, 2.289, 22.447], [0.473, 4.689, 24.462], [9.215, 7.543, 22.446], [5.722, -0.233, 22.635], [1.138, 3.27, 16.76], [3.87, 2.855, 16.174], [0.554, 6.245, 16.338], [2.019, 2.605, 20.296], [0.981, 10.152, 17.17], [3.572, 9.134, 20.699], [5.722, 8.795, 24.024], [5.716, 2.293, 22.444], [5.858, 2.224, 20.309], [7.468, 4.694, 24.462], [9.211, 1.526, 20.006], [5.918, 1.024, 14.619], [0.463, 2.247, 24.402], [9.217, 3.544, 24.036], [5.359, 8.236, 20.537], [5.721, 5.014, 22.642], [3.996, 1.346, 20.609], [7.47, 6.133, 22.932], [0.842, 7.036, 18.598], [9.246, 4.961, 17.971], [2.224, 8.792, 24.025], [0.474, 6.127, 22.929], [2.332, 1.642, 16.551], [7.233, 2.933, 16.097], [2.229, 7.539, 22.44], [7.462, 2.251, 24.405], [3.977, 7.5, 24.398], [9.221, 5.017, 22.65], [1.893, 7.761, 20.321], [3.97, 0.881, 22.924], [8.99, 8.196, 20.284], [0.358, 6.14, 20.841], [5.523, 9.79, 19.059], [0.54, 1.263, 20.826], [0.478, 7.498, 24.396], [2.613, 8.677, 18.468], [2.221, 5.011, 22.639], [9.221, 8.796, 24.03], [7.956, 6.247, 20.684], [5.218, 5.587, 14.732], [0.471, 9.938, 24.455], [4.498, 5.35, 19.041], [1.957, 9.516, 13.825], [9.066, 1.919, 18.01], [2.218, -0.237, 22.636], [0.469, 0.879, 22.929], [2.219, 3.543, 24.032], [9.454, 0.744, 15.298], [5.722, 7.542, 22.44], [6.266, 4.776, 17.948], [7.617, 3.541, 17.748], [9.024, 7.392, 12.784], [0.244, 3.585, 19.702], [4.912, 4.545, 11.917], [7.694, 0.32, 14.643], [7.704, 9.626, 13.174], [7.794, 6.039, 15.351], [8.001, 3.367, 19.906], [4.146, 6.786, 15.832], [1.286, 8.185, 17.064], [5.492, 7.196, 18.82], [6.486, 8.644, 17.697], [9.896, 8.497, 16.436], [1.039, 7.765, 13.352], [7.45, 1.055, 20.856], [3.239, 5.827, 17.308], [2.642, 4.301, 19.225], [7.278, 8.823, 20.777], [9.095, 6.626, 16.682], [2.243, 1.47, 18.712], [9.313, 4.9, 20.24], [2.419, 4.593, 12.026], [9.45, 0.033, 17.174], [4.084, 0.452, 17.165]]}, "run_times": ["melt and quench of 2 cells with the learned potential PET-MAD, 64 runs (169 atoms): 3,264 to 5,570 s each on 4 vCPUs (AMD EPYC, Intel Xeon).", "r²SCAN relaxation, 126 runs (169 atoms): 157 to 1,310 s each on 16 vCPUs (AMD EPYC, Intel Xeon).", "HSE06 single point, 3 runs (169 atoms): 434 to 859 s each on 16 vCPUs (AMD EPYC, Intel Xeon)."]}